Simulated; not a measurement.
{"formula": "Ca2LaSbO6", "space_group": "Pc", "property": "Pockels effect", "method": {"name": "r²SCAN perturbation theory for χ⁽²⁾, the Raman tensors, the Born charges and the vibrations at Γ, in a clamped cell at 0 K and at low optical frequency", "program": "The DFT code, with our own scripts for combining those by Veithen, Gonze and Ghosez's formula", "known_error": "In our tests on ten bulk crystals with gaps over 1.5 eV in r²SCAN, a main entry was typically 16% from the measured one and 0.6 to 1.3 times it, but three or four times off against films of AlN and GaN, and other entries were rougher."}, "notes": ["r is in Voigt's notation, with x along a, y along b and z normal to both. Symmetry gives the entries that aren't listed, and all change sign in the inverted crystal.", "Each largest value is over all polarisations of the light and directions of the field. The field's sense, which isn't given, is the one that makes r positive, and its parts' signs follow that.", "A field E changes the refractive index n by −n³rE/2.", "The electrons' and the ions' parts are given for the six largest entries only.", "The values leave out spin–orbit coupling.", "The remaining notes are on the crystal's structure and ground state.", "The gap in r²SCAN is typically 20 to 30% too narrow, by our tests."], "values": {"largest_r_pm_per_V": 2.41, "largest_n3r_pm_per_V": 18.0, "largest_n3r_over_the_permittivity_along_the_field_pm_per_V": 0.99, "of_the_largest_r": {"light_polarised": "at θ = 70° from z and φ = 180° from x", "field": "at θ = 66° from z and φ = 180° from x", "electrons_part_pm_per_V": 0.54, "ions_part_pm_per_V": 1.87, "clamped_permittivity_along_the_field": 19.0, "vibrations_that_give_most": [{"frequency_cm-1": 112, "part_pm_per_V": 0.76, "kinetic_energy": "52% on La, 27% on O and 17% on Ca"}, {"frequency_cm-1": 162, "part_pm_per_V": 0.38, "kinetic_energy": "35% on O, 33% on La, 19% on Sb and 13% on Ca"}, {"frequency_cm-1": 231, "part_pm_per_V": -0.36, "kinetic_energy": "61% on O and 32% on Ca"}]}, "of_the_largest_n3r_over_the_permittivity": {"light_polarised": "at θ = 67° from z and φ = 178° from x", "field": "at θ = 83° from z and φ = −177° from x", "refractive_index": 1.953, "r_pm_per_V": 2.33, "electrons_part_pm_per_V": 0.52, "ions_part_pm_per_V": 1.8, "clamped_permittivity_along_the_field": 17.5, "vibrations_that_give_most": [{"frequency_cm-1": 112, "part_pm_per_V": 0.53, "kinetic_energy": "52% on La, 27% on O and 17% on Ca"}, {"frequency_cm-1": 162, "part_pm_per_V": 0.5, "kinetic_energy": "35% on O, 33% on La, 19% on Sb and 13% on Ca"}]}, "r_pm_per_V": {"r23": -1.84, "r51": 1.72, "r42": -1.65, "r13": 1.5, "r11": -1.42, "r31": 1.36, "r62": 0.83, "r53": 0.46, "r33": -0.41, "r21": 0.12}, "electrons_parts_pm_per_V": {"r23": -0.49, "r51": 0.49, "r42": -0.5, "r13": 0.47, "r11": -0.2, "r31": 0.2}, "ions_parts_pm_per_V": {"r23": -1.34, "r51": 1.23, "r42": -1.15, "r13": 1.03, "r11": -1.22, "r31": 1.16}, "refractive_indices_for_light_polarised": {"at θ = 11° from z and φ = 180° from x": 1.934, "along b": 1.956, "at θ = 79° from z and φ = 0° from x": 1.962}}, "structure": {"cell": {"a": 5.67, "b": 5.891, "c": 9.947, "beta": 124.74}, "sites": [["Ca", "2a", 0, 0.1965, 0], ["Ca", "2a", 0.2312, 0.2475, 0.7476], ["La", "2a", 0.4639, 0.3012, 0.4945], ["Sb", "2a", 0.7293, 0.249, 0.2456], ["O", "2a", 0.0651, 0.0664, 0.2983], ["O", "2a", 0.3927, 0.4312, 0.1938], ["O", "2a", 0.4859, 0.0288, 0.6801], ["O", "2a", 0.6156, 0.2963, 0.0171], ["O", "2a", 0.8511, 0.1983, 0.4758], ["O", "2a", 0.9708, 0.4693, 0.8123]], "relaxed_in": "r²SCAN", "starting_structure": "a calculated one from the Alexandria database"}, "ground_state": {"method": "r²SCAN", "program": "dft", "energy_above_hull_meV_per_atom": 0, "magnetic_order": "none"}, "notes_on_the_results": {"notes": ["The electrons' response keeps r²SCAN's own gap, which is about 4.7 eV on its k-mesh, though a mesh can miss the band edges. The cell is clamped, as above its acoustic resonances, so the part that a piezoelectric strain adds is left out.", "The product n³r is largest for about the same light and field as r."]}, "run_times": {"this_property": ["r²SCAN DFPT Raman tensors and χ⁽²⁾ with their ground state (20 atoms, 18 k-points, 32-point k-mesh for the density and further k-points of its own for the field's response): 57 s on 16 vCPUs (AMD EPYC).", "r²SCAN DFPT Γ-point phonons, permittivity and Born charges with their ground state (20 atoms, 36 k-points, further k-points of its own for the field's response): 41 s on 16 vCPUs (AMD EPYC).", "Together these used 26 vCPU-minutes."]}}